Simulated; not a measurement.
{"formula": "La5Zn2Sn5", "space_group": "C2/m", "property": "optical response and colour of a metal", "method": {"name": "r²SCAN", "program": "dft", "known_error": "In our tests on 21 metals, its reflectance near 633 nm missed the measured one by 4 percentage points in the median, but by 19 to 28 in copper, TiN and AuAl₂, and in an earlier test by 38 in VN."}, "notes": ["The spectrum is that of independent particles, without local fields or spin–orbit coupling. The free electrons' damping isn't calculated, but taken as 0.1 eV. The transitions between bands are smeared by 0.1 eV, and their lifetimes, which would smooth peaks and dips, are left out.", "A reflectance is a flat surface's at normal incidence, and the colour is that of its mirror reflection in daylight. They and ε are means over polarisations. The film is free-standing and has that mean ε, and the sunlight is AM1.5G. The sphere is far smaller than the wavelength, and a value for a range is a mean over photon energy.", "r²SCAN misplaces the f levels of La, so the transitions from or to them are unreliable.", "The lowest plasmon is taken as the first energy at which ε₁ rises through zero with an ε₂ under 2, or under 5 if that zero is sharp. The strongest peak of energy loss can lie far higher. Over 8 eV ε₁ often grazes zero, so the plasmon can be many eV wide, and another zero could have counted. Its energy hasn't been tested against measurement."], "structure": {"cell": {"a": 16.416, "b": 4.532, "c": 12.61, "beta": 131.34}, "sites": [["La", "2a", 0, 0, 0], ["La", "4i", 0.1012, 0, 0.4141], ["La", "4i", 0.1909, 0, 0.8154], ["Zn", "4i", 0.36, 0, 0.7493], ["Sn", "2d", 0, 0.5, 0.5], ["Sn", "4i", 0.2521, 0, 0.3244], ["Sn", "4i", 0.4326, 0, 0.1328]], "relaxed_in": "r²SCAN", "starting_structure": "a calculated one from the Alexandria database"}, "values": {"unscreened_plasma_energy_of_free_electrons_eV": 1.9, "least_unscreened_plasma_energy_over_polarisations_eV": 1.77, "polarisation_of_plasmon_and_onset": "in the direction in which the crystal conducts best", "lowest_plasmon_eV": 12.74, "interband_onset_eV": null, "reflectance_percent": {"450 nm": 46, "550 nm": 47, "633 nm": 50, "650 nm": 50}, "permittivity_at_633_nm": {"ε1": 2.5, "ε2": 18}, "interband_ε2": {"0.5 eV": 36, "0.75 eV": 38, "1 eV": 30, "1.25 eV": 24, "1.5 eV": 21, "2 eV": 17, "3 eV": 14, "5 eV": 8.9}, "colour_CIELAB": {"L*": 75, "a*": 2, "b*": 2, "C*": 3}, "sunlight_absorbed_by_an_opaque_piece_percent": 49, "daylight_through_a_10_nm_film_percent": 28, "width_of_hyperbolic_range_eV": 0.0, "absorption_of_a_small_sphere_in_water_um2_per_um3": {"400 to 700 nm": 15, "700 to 1350 nm": 5.5}, "mean_interband_ε2_from_800_to_2500_nm": 29}, "ground_state": {"method": "r²SCAN", "program": "dft", "energy_above_hull_meV_per_atom": 67, "magnetic_order": "none"}, "notes_on_the_results": {"notes": ["The free electrons' plasma energy is 1.90 eV (2.0 along b, 1.9 at 10° from c and 1.8 nearly perpendicular to the bc plane). The plasmon is given for light polarised in the direction in which the crystal conducts best. That polarisation's ε₁ first rises through zero at 0.55 eV, but with an ε₂ of 29 that is too damped to count as a plasmon. The lowest zero that is sharp, or has little loss, is the plasmon at 12.74 eV.", "For light polarised in the direction in which the crystal conducts best, the ε₂ of the transitions between bands is already over 1 at 0.3 eV, the lowest energy that is looked at, so no onset is given. A clear window, in which it stays under 1 just above the plasmon, is looked for only where the plasmon lies under 5 eV.", "At 633 nm, by axis, ε is −2.0 + 18i at 59° from c, 2.8 + 19i at 18° from a and 6.7 + 17i along b. Depending on the polarisation, the reflectance runs from 46 to 53%, a contrast of 7 points.", "The absorption of a small sphere of it in water has no strong, clear peak between 0.5 and 5 eV, but rises to 59 μm² per μm³ by 5 eV. The sphere's plasmon needs ε₁ near −3.5 and a small ε₂.", "From 2.75 eV to 3.97 eV, ε₁ is negative for one polarisation and positive for another, and that is the widest of several such stretches. But to count as hyperbolic it has to be larger in size than ε₂ in both, and no such range is 0.05 eV wide. Within that stretch it comes nearest at 3.52 eV, where ε is −2.3 + 11i nearly perpendicular to the bc plane and 1.9 + 11i at 4° from c."]}, "run_times": {"this_property": ["r²SCAN single point with independent-particle optics (12 atoms, 180 k-points, 90-point k-mesh for the optics, 232 bands, k·p interpolation between the k-points): 65 s on 16 vCPUs (AMD EPYC)."]}}